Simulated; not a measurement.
{"formula": "Ti2TeSe6", "space_group": "C2/m", "property": "Seebeck coefficient against doping and temperature", "of": {"carriers": "electrons"}, "method": {"name": "Boltzmann equation at a constant relaxation time, on HSE06's bands with spin–orbit coupling, as our own script fitted them to its levels and r²SCAN's", "program": "The DFT code and BoltzTraP2 26.3.1", "known_error": "In our tests on five undoped semimetals at 300 K, it had the wrong sign in two, and missed the measured coefficients by 8 to 79 μV/K, while it gave another, Fe₂VAl, a false gap of about 1 eV. In later tests with the DFT code on ScAs and WSi₂, whose bands overlap by over 1 eV, it had the right signs, and missed their small coefficients by up to 7 μV/K. In our tests on 16 doped crystals with gaps under 1 eV in r²SCAN, it missed 66 measured coefficients by 20 μV/K in the median, and nine in ten by under 70."}, "notes": ["BoltzTraP2 interpolated the bands from 423 k-points that symmetry leaves distinct, and misses further points near the edges by about 1 meV.", "The undoped values hang on the gap, and the coefficient above all on the assumption that electrons and holes have the same relaxation time. At 300 K they hold only for a perfect crystal, since a real one's defects can outnumber so few carriers.", "Each mass is that of one parabolic band with as many electrons and the same conductivity or Seebeck coefficient. Those are of the electrons alone, and count the undoped crystal's own among them.", "The values without an axis are for grains of all orientations side by side. In so low a symmetry the axes are the conductivity's principal ones, which are found anew at each doping and temperature.", "While one sign of carrier conducts, the coefficient depends on how the relaxation time changes with energy, and not on its length. The second set of values has scattering in proportion to the density of states, which in doped crystals missed measurements by more, nearly always falling short, and sometimes had the wrong sign.", "Doping only moves the Fermi level in the static crystal's bands, which is crude at 10²¹ per cm³. Phonon drag and polarons are left out, and whether the crystal can be so doped or so heated isn't calculated."], "caution": "Some of these results are doubtful; see the notes after them.", "values": {"net_doping_per_cm3": [1e+18, 1e+19, 1e+20, 1e+21], "seebeck_coefficient_microvolt_per_K": {"300 K": [-534, -339, -164, -94], "600 K": [-47, -405, -291, -140], "900 K": [42, -47, -311, -173]}, "seebeck_coefficient_with_scattering_by_density_of_states_microvolt_per_K": {"300 K": [-476, -282, -99, 14], "600 K": [239, -172, -184, -44], "900 K": [203, 182, -117, -88]}, "seebeck_coefficient_by_axis_microvolt_per_K": {"best conducting": {"300 K": [-532, -336, -158, -73], "600 K": [-198, -418, -270, -122], "900 K": [-50, -138, -308, -157]}, "second": {"300 K": [-532, -338, -173, -138], "600 K": [132, -379, -344, -177], "900 K": [120, 41, -327, -200]}, "third": {"300 K": [-588, -396, -242, -67], "600 K": [76, -378, -293, -111], "900 K": [135, 62, -265, -152]}}, "conductivity_over_relaxation_time_1e18_per_ohm_m_s": {"300 K": [0.041, 0.41, 3.8, 26], "600 K": [0.17, 0.33, 2.9, 22], "900 K": [1.1, 1.0, 2.4, 19]}, "conductivity_over_relaxation_time_by_axis_1e18_per_ohm_m_s": {"best conducting": {"300 K": [0.094, 0.93, 8.7, 48], "600 K": [0.26, 0.67, 5.8, 40], "900 K": [1.5, 1.5, 4.4, 33]}, "second": {"300 K": [0.025, 0.25, 2.3, 26], "600 K": [0.19, 0.26, 2.2, 23], "900 K": [1.4, 1.3, 2.4, 21]}, "third": {"300 K": [0.0048, 0.048, 0.5, 4.5], "600 K": [0.041, 0.066, 0.55, 3.6], "900 K": [0.28, 0.26, 0.45, 3.1]}}, "undoped_seebeck_coefficient_microvolt_per_K": {"300 K": 66, "600 K": 52, "900 K": 51}, "undoped_seebeck_coefficient_with_scattering_by_density_of_states_microvolt_per_K": {"300 K": 437, "600 K": 274, "900 K": 205}, "undoped_seebeck_coefficient_by_axis_microvolt_per_K": {"best conducting": {"300 K": -230, "600 K": -103, "900 K": -39}, "second": {"300 K": 427, "600 K": 210, "900 K": 128}, "third": {"300 K": 321, "600 K": 164, "900 K": 142}}, "undoped_conductivity_over_relaxation_time_1e18_per_ohm_m_s": {"300 K": 0.0016, "600 K": 0.17, "900 K": 1.1}, "undoped_conductivity_over_relaxation_time_by_axis_1e18_per_ohm_m_s": {"best conducting": {"300 K": 0.0026, "600 K": 0.25, "900 K": 1.5}, "second": {"300 K": 0.0018, "600 K": 0.22, "900 K": 1.4}, "third": {"300 K": 0.00037, "600 K": 0.045, "900 K": 0.28}}, "undoped_carriers_of_each_sign_per_cm3": {"300 K": 1.6e+16, "600 K": 2.2e+18, "900 K": 1.6e+19}, "fermi_level_above_the_conduction_band_bottom_eV": {"300 K": [-0.1, -0.04, 0.04, 0.16], "600 K": [-0.22, -0.15, -0.02, 0.13], "900 K": [-0.26, -0.23, -0.11, 0.09]}, "conductivity_mass_in_electron_masses": {"300 K": [0.68, 0.69, 0.74, 1.1], "600 K": [0.94, 0.95, 0.99, 1.3], "900 K": [1.2, 1.2, 1.3, 1.5]}, "seebeck_mass_in_electron_masses": {"300 K": [1.4, 1.4, 1.5, 3.3], "600 K": [2.1, 2.1, 2.2, 2.8], "900 K": [2.4, 2.4, 2.4, 2.5]}, "highest_power_factor_over_relaxation_time_1e10_W_per_m_K2_s": {"300 K": 23, "600 K": 44, "900 K": 57}, "doping_at_that_power_factor_per_cm3": {"300 K": 1e+21, "600 K": 9e+20, "900 K": 1e+21}, "seebeck_coefficient_at_that_power_factor_microvolt_per_K": {"300 K": -94, "600 K": -145, "900 K": -173}, "with_a_coefficient_of_at_least_100_microvolt_per_K": {"highest_power_factor_over_relaxation_time_1e10_W_per_m_K2_s": {"300 K": 22}, "doping_at_that_power_factor_per_cm3": {"300 K": 8e+20}, "seebeck_coefficient_at_that_power_factor_microvolt_per_K": {"300 K": -100}}, "gap_of_these_bands_eV": 0.38}, "structure": {"cell": {"a": 16.491, "b": 3.671, "c": 7.564, "beta": 104.19}, "sites": [["Ti", "4i", 0.3268, 0, 0.6551], ["Te", "2a", 0, 0, 0], ["Se", "4i", 0.1716, 0, 0.1033], ["Se", "4i", 0.1694, 0, 0.5819], ["Se", "4i", 0.4891, 0, 0.7245]], "relaxed_in": "r²SCAN+rVV10", "starting_structure": "a calculated one from the Alexandria database"}, "ground_state": {"method": "r²SCAN+rVV10", "program": "dft", "energy_above_hull_meV_per_atom": 30, "magnetic_order": "none"}, "notes_on_the_results": {"notes": ["The bands are r²SCAN's, corrected by a fit to HSE06's own levels at 39 k-points. Near the edges the fit misses a point that is left out of it by about 4 meV, on average.", "The bands have a gap of 0.38 eV, against a gap of 0.05 eV in r²SCAN with spin–orbit coupling. HSE06 was made self-consistent on a thin k-mesh, which can widen a narrow gap by about 0.05 eV.", "Within 0.3 eV of their bottom, the conduction bands have minima at Γ (one valley), at a point near k = (0, 0.37, 0) (2 valleys, 0.13 eV higher), at the zone-boundary point k = (0.5, 0.5, 0) (2 valleys, 0.16 eV higher) and at a point near k = (0.01, 0.45, 0) (2 valleys, 0.27 eV higher). Here k is in the reciprocal axes of the conventional cell. Valleys with a barrier of under 15 meV between them count as one.", "The undoped crystal's own electrons and holes change the coefficient by 10 μV/K or more up to 10¹⁹ per cm³ at 600 K and up to 10²⁰ at 900 K, and the second set's often at heavier doping and lower temperature too. Those values, of which some even have their sign reversed, hang on the gap, and on giving electrons and holes the same relaxation time.", "The highest power factor is sought among the dopings of 10¹⁷ to 10²¹ per cm³ that give the coefficient the carriers' own sign, and leave the Fermi level within 0.5 eV of the gap. At 300 and 900 K it is still rising at one of those limits. At 300 K its coefficient is under 100 μV/K in size, so the carriers' own conduction of heat would leave a poor thermoelectric.", "The remaining notes are on the crystal's structure and ground state.", "In r²SCAN+rVV10, a gap as narrow as this crystal's is often half the real one, or less."]}, "run_times": {"this_property": ["r²SCAN single point, 2 runs (9 atoms): 11 s (36 k-points) and 24 s (200 k-points) on 4 vCPUs (AMD EPYC).", "r²SCAN single point with band energies (9 atoms, 108 k-points, bands at 179 k-points): 13 s on 16 vCPUs (AMD EPYC).", "r²SCAN single point with band energies (9 atoms, 108 k-points, bands at 22 k-points): 20 s on 4 vCPUs (AMD EPYC).", "r²SCAN+SOC single point with band energies, 8 runs (9 atoms, 96 k-points): from 15 s (bands at 44 k-points) to 49 s (bands at 98 k-points) on 16 vCPUs, summing to 3.5 min.", "Gaussian-process model of a hybrid's correction to the bands, 3 runs: 1 s each on 4 vCPUs (Intel Xeon), summing to 3 s.", "HSE06+SOC single point with band energies, 3 runs (9 atoms, 25 k-points, light settings): from 70 s (bands at 12 k-points) to 99 s (bands at 9 k-points) on 16 vCPUs, summing to 4.5 min.", "BoltzTraP2, band interpolation and Boltzmann transport (9 atoms, 8 bands, 423 irreducible k-points): 6 s on 4 vCPUs (Intel Xeon).", "BoltzTraP2, band interpolation and search for valleys (9 atoms, 8 bands, 423 irreducible k-points): 4 s on 4 vCPUs (Intel Xeon).", "Together these used 2.2 vCPU-hours."]}}